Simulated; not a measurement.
{"fragment": "Ni(CH3CH(CH3)NC(CH3)NC(CH3)CH3)", "formula": "NiC8H16N2", "face": "NiAl(110)", "about": "Part of a network of reactions for the thermal atomic layer deposition of NiAl on itself. The slab was cut from the crystal at rev-vdW-DF2's lattice (a = 2.881 Å), and is 6.2 Å thick, with its lowest 50% of atoms held and Al and Ni outermost. In rev-vdW-DF2 it had the lowest surface energy of 8 endings of 5 low-index faces that aren't polar, each in its smallest cell, at chemical potentials midway between those of the film's equilibria with its two neighbouring solids. In rev-vdW-DF2's tests of this slab with Cl, CO and an adatom, a finer k-mesh than the energies' moved an energy of adsorption by up to 0.02 eV (1.2%), a wider cell (where the site was the same) by 0.01 eV (1.1%), and more held layers by 0.04 eV (2.9%), where the percentages are of those energies' mean size.", "method": "Plane-wave PAW DFT. rev-vdW-DF2 made the structures and vibrations, from starts that learned potentials proposed, and r²SCAN+rVV10, optB88-vdW and RPBE are single points on those structures. optB88-vdW is close kin to rev-vdW-DF2, so their agreement shows little, and RPBE has no dispersion, so it binds large fragments too weakly. A star marks what is adsorbed. Each fragment is alone in its cell on a clean face, where a film that grows is crowded and rough. Energies are electronic, with no zero-point energy unless they say so. The slab is Al56Ni56, with its lowest 56 atoms held, in a cell of 1.64 nm² by 25 Å, with a dipole correction. Its k-mesh is 2×2 shifted for structures and 3×3 for energies, which are extrapolated from a Gaussian smearing of 0.2 eV. Each energy had a search for lower electronic states. rev-vdW-DF2's also tested for a magnet, and the other methods have spin only where it found one. Free molecules and solids were relaxed in rev-vdW-DF2 too, in cells and meshes of their own, and each method has one cutoff for them and the slab. Atoms count as bonded within 1.22 times the sum of their covalent radii plus 0.1 Å, and hollows of different stacking aren't told apart. Wavenumbers are with the slab held still, so by the reduced mass the stretch of a bond to one of its atoms is too low, by up to about half where that atom is much the lighter.", "search": "The learned potential PET-MAD relaxed 112 starts, which were made by docking it at random sites. It then tried 96 changes to the lowest. Another learned potential relaxed 144 more starts. DFT relaxed 4 of the proposed structures.", "known_errors": ["Against 9 binding energies of H, O and small molecules on Ru, Rh and Ir, derived from measurements, the mean absolute error was 0.33 eV (29% of the mean size) in rev-vdW-DF2, 0.49 (43%) in r²SCAN+rVV10, 0.33 (29%) in optB88-vdW and 0.29 (25%) in RPBE. In rev-vdW-DF2, all of them were too strong. RPBE's error is mostly that of NH₃ and two alkanes, which it binds too weakly or not at all. In rev-vdW-DF2, 7 differences between them of over 0.2 eV (0.61 on average) were 25% off, and 100% had the right sign. So rev-vdW-DF2 missed our pass mark (0.2 eV and 25%, with differences under 50% off and 85% right in sign). Trends between faces are barely tested. No measured case had a halogen, a precursor or a large ligand, or was on Mo or a compound.", "In all 26 whole reactions that were checked against tabulated enthalpies (of metal halides, carbonyls and RuO₄), all four methods put the way from the gaseous precursor to the film too far uphill, by a mean 1.6 to 1.9 eV a molecule (47% to 57% of the mean size). Their spread doesn't show this error, and how it's shared among the steps is unknown.", "A random 75 early fragments were searched again, about three times as hard and from another seed. In rev-vdW-DF2 that found a state over 0.1 eV lower (3% of a mean formation energy) in 6 of them, by at most 0.8 eV. The larger ones among them had had about 50 to 65 starts on PET-MAD, where later ones have 112."], "first_starts_that_became_something_else_on_PET-MAD": {"NiH(CH3CH(CH3)NC(CH3)NC(CH2)CH3)*": 3}, "formation_energy_eV": {"reaction": "Ni(solid) + 8 CH4(g) + 2 NH3(g) → Ni(CH3CH(CH3)NC(CH3)NC(CH3)CH3)* + 11 H2(g)", "rev-vdW-DF2": 6.9, "r²SCAN+rVV10": 7.83, "optB88-vdW": 6.62, "RPBE": 10.28, "range": "3.66 eV, 46% of their mean size (1.21 eV without RPBE)", "signs": "agree"}, "in_rev-vdW-DF2": {"bonded": "Ni to 2 Al and 2 Ni; C to 1 Al; N to 1 Al and 1 Ni", "bonds_to_the_slab_Å": {"Ni1–Al(s)": [2.25, 2.33], "Ni1–Ni(s)": [2.52, 2.59], "C6–Al(s)": [2.07], "N11–Al(s)": [1.99], "N11–Ni(s)": [2.03]}, "own_bonds_Å": {"C2–C6": 1.53, "C6–C7": 1.53, "C6–N11": 1.54, "N11–C12": 1.42, "C12–C13": 1.51, "Ni1–N17": 1.93, "C12–N17": 1.3, "N17–C18": 1.49, "C18–C20": 1.53, "C18–C24": 1.53}, "bader_charge_e": -1.79, "bader_charges_e": {"Ni1": -0.5, "C2": 0.01, "C6": -0.27, "C7": 0.0, "N11": -1.26, "C12": 0.95, "C13": 0.01, "N17": -1.11, "C18": 0.33, "C20": 0.01, "C24": 0.01}, "work_function_eV": {"clean": 4.87, "with_it": 3.95}, "d_band_centre_of_the_bonded_atoms_when_clean_eV": -1.54, "largest_move_of_a_slab_atom_Å": 0.23, "poses_and_their_eV_above_it_on_the_structures_mesh": [["Ni to 2 Al and 2 Ni; C to 1 Al; N to 1 Al and 1 Ni", 0.0], ["Ni to 2 Al and 2 Ni", 0.12], ["Ni to 2 Al and 2 Ni", 0.15], ["Ni to 2 Al and 2 Ni; C to 1 Ni; N to 1 Al and 1 Ni", 0.19]], "structure_Å": "Ni1 0.00 0.00 1.55; C2 -3.22 1.38 2.79; H3 -2.84 0.48 2.29; H4 -2.74 1.45 3.79; H5 -4.30 1.25 2.96; C6 -3.00 2.65 1.97; C7 -3.51 3.85 2.76; H8 -4.61 3.78 2.83; H9 -3.28 4.81 2.28; H10 -3.12 3.87 3.80; N11 -1.53 2.79 1.51; C12 -0.62 2.63 2.59; C13 -0.42 3.81 3.50; H14 0.65 3.99 3.68; H15 -0.90 3.64 4.49; H16 -0.86 4.71 3.07; N17 -0.03 1.48 2.78; C18 0.84 1.28 3.96; H19 0.49 1.93 4.78; C20 2.29 1.64 3.62; H21 2.92 1.54 4.52; H22 2.69 0.95 2.85; H23 2.39 2.66 3.24; C24 0.72 -0.18 4.40; H25 1.05 -0.85 3.59; H26 -0.32 -0.43 4.66; H27 1.36 -0.37 5.27; Al(s) -1.44 -0.89 -0.06; Al(s) 1.17 0.92 -0.14; Ni(s) -1.21 1.60 -0.10; Ni(s) 0.97 -1.62 -0.13; Al(s) -3.81 2.51 0.07; Al(s) -1.31 4.17 0.09"}, "run_times": ["a search for a fragment's poses with the learned potential PET-MAD (139 atoms): 1,146 s on 16 vCPUs (AMD EPYC).", "relaxations with a learned potential, and not DFT (139 atoms): 31 s on one shared H100.", "rev-vdW-DF2 relaxation of a slab, 5 runs (112 to 139 atoms): 39 to 2,021 s each on 16 vCPUs (AMD EPYC, Intel Xeon).", "rev-vdW-DF2 single point on a slab, with a search for lower electronic states, 3 runs (112 to 139 atoms): 30 to 518 s each on 16 vCPUs (AMD EPYC).", "r²SCAN+rVV10 single point on a slab, with a search for lower electronic states, 2 runs (112 to 139 atoms): 181 to 239 s each on 16 vCPUs (AMD EPYC).", "optB88-vdW single point on a slab, with a search for lower electronic states, 2 runs (112 to 139 atoms): 49 to 102 s each on 16 vCPUs (AMD EPYC).", "RPBE single point on a slab, with a search for lower electronic states, 2 runs (112 to 139 atoms): 39 to 68 s each on 16 vCPUs (AMD EPYC).", "rev-vdW-DF2 force constants of an adsorbate by finite differences in the DFT code, 5 runs (139 atoms): 785 to 2,819 s each on 16 vCPUs (AMD EPYC, Intel Xeon)."]}